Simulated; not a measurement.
{"material": "Fm-3m YSe(100) on Fm-3m PaAs(100)", "family": "joints between two conductors", "design": {"substrate": "PaAs", "film": "YSe", "fit": 1}, "method": "One abrupt interface between two stoichiometric slabs in vacuum, at 0 K, with the film strained to the substrate. Indices are on the axes of each space group's standard setting. Each crystal was relaxed beforehand in r²SCAN+rVV10 in VASP. The learned potential PET-MAD ranked its faces and endings, and with D3 chose the arrangement, and but for magnetic metals and some other magnets set the film's thinning and inner displacements and each slab's far face, which DFT holds as they are. r²SCAN+rVV10 in our DFT code (PAW, 480 eV, dipole correction) relaxed up to 6 Å on each side of the interface, and the same atoms of each slab alone, for up to three pairs of endings. The values are those of the pair with the highest work of separation less the cost of its two cuts, which is the potential's less what the bare slabs gain in DFT.", "check_against_measurements": {"summary": "The works were compared with published values for 30 pairs. The 6 pairs of solid elements, whose values rest on estimated surface energies, were 0.27 J/m² off (root mean square), but the 24 of a metal on a carbide, nitride or boride, mostly measured as liquid drops and then raised by 28% (the median by which the solid metals' calculated surface energies exceed their liquids' measured surface tensions), were 1.3 J/m² too high on average, and their differences hardly beat predicting none (1.15 against 1.26 J/m²). The work functions of 41 faces, nearly all of elements, were 0.31 eV off, and 0.11 eV too low on average. Works between other compounds, and the distance, are unchecked. About a fifth of the library was added after this comparison: most of its magnets, ordered alloys and semimetals, every crystal of over 24 atoms, and those with Pr, Nd or a noble gas.", "properties": {"work of separation": {"bar": "missed, with an error in a change of 1.18 J/m², against a bar of 0.45 and 1.44 for predicting no change", "least_change_taken_as_resolved": "1.45 J/m²"}, "contact potential": {"bar": "missed, with an error in a change of 0.41 eV, against a bar of 0.30 and 0.82 for predicting no change", "least_change_taken_as_resolved": "0.45 eV"}}}, "warnings": ["Nothing tests how far the two crystals would react in time, or whether this interface could be grown. Other faces, endings or oxygen contents can give very different values."], "substrate": {"formula": "PaAs", "space_group": "Fm-3m", "lattice_lengths_A": [5.767, 5.767, 5.767], "face": "(100)", "cells_in_the_ending": 1, "outer_planes_before_relaxing": "PaAs, PaAs at 2.9 Å", "on_the_relaxed_bare_face": "each element's outermost atom lies at a depth of 0.0 Å for As and 0.4 Å for Pa", "bare_work_function_eV": 3.31}, "film": {"formula": "YSe", "space_group": "Fm-3m", "lattice_lengths_A": [5.742, 5.742, 5.742], "face": "(100)", "cells_in_the_ending": 1, "outer_planes_before_relaxing": "YSe, YSe at 2.9 Å", "on_the_relaxed_bare_face": "each element's outermost atom lies at a depth of 0.0 Å for Se and 0.4 Å for Y", "note": "The lattice lengths are the unstrained crystal's, and the bare levels the strained film's.", "bare_work_function_eV": 2.64}, "fit": "1 cell of YSe(100) on 1 of PaAs(100), with [01-1] along [011], in 16.6 Å² and 18 atoms; the film is strained by +0.4% and +0.4% in the plane and +0.1% along its normal", "values": {"work_of_separation_J_per_m2": 2.0, "shortest_distance_across_A": 2.82, "contact_potential_eV": -0.67}, "standard_errors": {}, "definitions": {"work_of_separation_J_per_m2": "The energy to part the interface into two relaxed slabs, with the film still strained.", "shortest_distance_across_A": "The shortest distance between an atom of the substrate and one of the film.", "contact_potential_eV": "The film's work function less the substrate's, on the bare faces that join."}, "search": ["the learned potential PET-MAD, with D3's dispersion, relaxed 32 placings, and has a work of separation of 2.00 J/m² for this one", "PaAs ends, before relaxing and in one cell of its face, in PaAs, PaAs at 2.9 Å", "YSe ends, before relaxing and in one cell of its face, in YSe, YSe at 2.9 Å"], "other_endings": [], "bonding": "shortest distance across 2.82 Å (Y–As, the film's atom first); contacts within 1.17 times their covalent radii and 0.7 Å of both atoms' shortest: Y–As 6.0 per nm² at 2.82 Å, Se–Pa 6.0 per nm² at 2.93 Å", "structure": {"cell_A": [[4.078, 0.0, 0.0], [0.0, 4.078, 0.0], [0.0, 0.0, 38.4]], "symbols": "Pa As Pa As Pa As Pa As Y Se Y Se Y Se Y Se Y Se", "substrate_atoms": 8, "positions_from_the_learned_potential_A": [[2.05, 2.02, 7.92], [0.0, 4.05, 7.55], [0.01, 4.08, 10.55], [2.05, 2.04, 10.66], [2.05, 2.04, 13.5], [0.01, 4.08, 13.41], [0.01, 0.0, 16.25], [2.04, 2.04, 16.4], [2.05, 2.09, 30.46], [0.01, 0.05, 30.85], [0.01, 0.05, 27.88], [2.05, 2.09, 27.74], [2.05, 2.09, 24.95], [0.01, 0.05, 24.95], [0.01, 0.04, 22.09], [2.05, 2.08, 22.08], [2.04, 2.06, 19.16], [0.0, 0.02, 19.25]], "relaxed_positions_A": [[2.05, 2.02, 7.92], [0.0, 4.05, 7.55], [0.01, 4.08, 10.55], [2.05, 2.04, 10.66], [2.05, 2.05, 13.5], [0.01, 4.09, 13.43], [0.01, 0.02, 16.3], [2.05, 2.06, 16.41], [2.05, 2.06, 30.47], [0.01, 0.03, 30.86], [0.01, 0.02, 27.89], [2.05, 2.06, 27.75], [2.05, 2.07, 24.96], [0.01, 0.03, 24.96], [0.01, 0.03, 22.08], [2.05, 2.07, 22.09], [2.05, 2.06, 19.22], [0.01, 0.02, 19.23]], "largest_force_eV_per_A": 0.025}, "run_times": ["structure search with the learned potential PET-MAD and D3 (18 atoms): 65 s on 16 vCPUs (AMD EPYC).", "r²SCAN+rVV10 relaxation of a slab in our DFT code, 2 runs (8 to 18 atoms): 48 to 186 s each on 16 vCPUs (Intel Xeon).", "r²SCAN+rVV10 single point of a slab in our DFT code, 2 runs (8 to 18 atoms): 46 to 107 s each on 16 vCPUs (Intel Xeon).", "r²SCAN+rVV10 relaxation of a slab in our DFT code (10 atoms): 22 s on 16 vCPUs (Intel Xeon).", "r²SCAN+rVV10 single point of a slab in our DFT code (10 atoms): 20 s on 16 vCPUs (Intel Xeon)."]}